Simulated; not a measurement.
{"formula": "AuSb2P", "space_group": "Cm", "property": "band gap", "method": {"name": "HSE06, without phonons or spin–orbit coupling, but for the values that name the coupling", "program": "dft", "known_error": "In our tests HSE06 closed several narrow gaps, of up to 0.3 eV, and an optical one of 0.75 eV. A zero can also be false where the real crystal has a lower symmetry."}, "values": {"band_gap_eV": 0.0, "band_gap_with_spin_orbit_eV": 0.0}, "structure": {"cell": {"a": 11.898, "b": 3.811, "c": 4.343, "beta": 109.94}, "sites": [["Au", "2a", 0, 0, 0], ["Sb", "2a", 0.2469, 0, 0.1842], ["Sb", "2a", 0.5154, 0, 0.5165], ["P", "2a", 0.7747, 0, 0.8176]], "relaxed_in": "r²SCAN", "starting_structure": "a calculated one from the Alexandria database"}, "ground_state": {"method": "r²SCAN", "program": "dft", "energy_above_hull_meV_per_atom": 118, "band_gap_eV": 0.0, "band_gap_with_spin_orbit_eV": 0.0, "magnetic_order": "none"}, "notes_on_the_results": {"notes": ["When HSE06 is made self-consistent with spin–orbit coupling, there is still no gap."]}, "run_times": {"this_property": ["HSE06 single point with band energies (4 atoms, 147 k-points, bands at 10 k-points): 21 s on 16 vCPUs (Intel Xeon).", "r²SCAN+SOC single point with band energies (4 atoms, 320 k-points, with a search for the band edges over many further k-points): 22 s on 16 vCPUs (Intel Xeon).", "HSE06+SOC single point with band energies (4 atoms, 147 k-points, bands at 3 k-points): 3.8 min on 16 vCPUs (Intel Xeon).", "Together these used 71 vCPU-minutes."]}}